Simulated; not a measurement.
{"formula": "Pb2InI5", "space_group": "I4/mcm", "property": "spin–orbit splittings at the band edges", "method": {"name": "r²SCAN with spin–orbit coupling", "program": "dft", "known_error": "In our tests on 11 semiconductors with no atom heavier than tellurium, r²SCAN's split-off energies were typically 5% under the measured ones (in Carrier and Wei, arXiv:cond-mat/0403409), while its gaps are usually too narrow, and its spin splittings have had only one test against measurement (Sakano et al., arXiv:1205.3005)."}, "notes": ["The bands, and so the gap, were made self-consistent with spin–orbit coupling, with no atom moved.", "The crystal has an inversion, which with time reversal keeps every level twofold, so no band's spins are split.", "Coordinates of k are in the reciprocal axes of the conventional cell.", "The remaining notes are on the crystal's structure and ground state.", "Without spin–orbit coupling, the gap in r²SCAN+rVV10 of a halide of Tl or Pb is typically about 10% too narrow.", "With spin–orbit coupling a gap in r²SCAN+rVV10 is usually too narrow, so it needn't be nearer the real one than the gap without."], "structure": {"cell": {"a": 8.856, "c": 15.089}, "sites": [["Pb", "8h", 0.1605, 0.6605, 0], ["In", "4a", 0, 0, 0.25], ["I", "4c", 0, 0, 0], ["I", "16l", 0.1565, 0.6565, 0.3575]], "relaxed_in": "r²SCAN+rVV10", "starting_structure": "a calculated one from the Materials Project"}, "values": {"r²SCAN_gap_without_the_coupling_eV": 2.07, "r²SCAN_gap_with_the_coupling_eV": 1.66, "valence_top_at": "near k = (0.62, 0.01, 0.01)", "conduction_bottom_at": "zone-boundary point k = (0, 0, 1)", "valence_spin_splitting_meV": 0, "valence_spin_splitting_coefficient_α_eV_Å": 0, "conduction_spin_splitting_meV": 0, "conduction_spin_splitting_coefficient_α_eV_Å": 0}, "ground_state": {"method": "r²SCAN+rVV10", "program": "dft", "energy_above_hull_meV_per_atom": 16, "magnetic_order": "none"}, "notes_on_the_results": {"notes": ["Without the coupling, neither edge is a threefold level that lies clear of the other bands, so no split-off energy is given."]}, "run_times": {"this_property": ["r²SCAN single point, 2 runs (16 atoms): 11 s (16 k-points) and 20 s (75 k-points) on 4 vCPUs (AMD EPYC).", "r²SCAN single point with band energies, 2 runs (16 atoms, 16 k-points): 11 s (bands at 26 k-points) and 15 s (bands at 38 k-points) on 16 vCPUs (AMD EPYC).", "r²SCAN+SOC single point with band energies (16 atoms, 16 k-points, with a search for the band edges over many further k-points): 36 s on 16 vCPUs (AMD EPYC).", "Together these used 19 vCPU-minutes."]}}